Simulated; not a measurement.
{"formula": "AgAtCl2", "space_group": "C2/m", "property": "band gap", "method": {"name": "HSE06, without phonons or spin–orbit coupling, but for the values that name the coupling", "program": "dft", "known_error": "In our one test on a compound with trivalent Cu, Ag or Au, the mixed-valent AgO, HSE06's gap was a few tenths of an eV narrower than the measured one, though it often overstates other metals' gaps between d levels."}, "notes": ["HSE06's band edges were sought on its k-mesh, at points where the ground state's bands lie at or near their edges, and where its own levels pointed to a narrower gap. So a place that symmetry doesn't fix is usually taken from those bands, and is only rough.", "The change that spin–orbit coupling makes to the gap is from HSE06 made self-consistent with it.", "Coordinates of k are in the reciprocal axes of the conventional cell.", "The remaining notes are on the crystal's structure and ground state.", "Nearly all the compounds of At from which the hull is built are copies of like elements' compounds, so a missing competing phase is likelier than usual.", "Spin–orbit coupling, left out unless a result names it, is strong in At. In our r²SCAN tests it raised four astatides' formation energies by 0.2 eV per At atom, lowered KAtF₄'s by as much, and narrowed the astatides' gaps by up to 0.9 eV."], "values": {"band_gap_eV": 1.38, "gap_type": "indirect", "valence_top_at": "zone-boundary point k = (0, 0, 0.5)", "conduction_bottom_at": "near k = (0.25, 0, 0.39)", "least_direct_gap_eV": 1.42, "least_direct_gap_at": "near k = (0.2, 0, 0.42)", "band_gap_with_spin_orbit_eV": 1.32, "least_direct_gap_with_spin_orbit_eV": 1.41}, "structure": {"cell": {"a": 7.157, "b": 4.142, "c": 7.563, "beta": 91.59}, "sites": [["Ag", "2a", 0, 0, 0], ["At", "2d", 0, 0.5, 0.5], ["Cl", "4i", 0.339, 0, 0.1789]], "relaxed_in": "r²SCAN+rVV10", "starting_structure": "a guess, made by putting other elements into another crystal's structure, with its cell estimated from like compounds, by learned potentials and a fit to DFT's volumes"}, "ground_state": {"method": "r²SCAN+rVV10", "program": "dft", "energy_above_hull_meV_per_atom": 29, "band_gap_eV": 0.66, "band_gap_with_spin_orbit_eV": 0.68, "magnetic_order": "none"}, "notes_on_the_results": {"notes": ["At their nearest, the two edges' k-points lie 0.23 Å⁻¹ apart.", "The coupling changes the ground state's gap by at most a third, and on average narrows its direct gaps by under a third of the least one, so the bands are taken not to be inverted by it.", "In hindsight, the test on AgO probably shows no error of HSE06's."]}, "run_times": {"this_property": ["HSE06 single point with band energies (4 atoms, 144 k-points, bands at 4 k-points): 25 s on 16 vCPUs (Intel Xeon).", "HSE06+SOC single point with band energies (4 atoms, 144 k-points, bands at 4 k-points): 5.5 min on 16 vCPUs (Intel Xeon).", "Together these used 94 vCPU-minutes."]}}